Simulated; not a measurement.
{"formula": "RbAu2As", "space_group": "Cmcm", "property": "relaxed structure and formation energy", "method": {"name": "r²SCAN+rVV10", "program": "our DFT code"}, "notes": ["A learned potential took the relaxation's first steps, and DFT finished it. No distortion of lower symmetry was looked for, except any that an order of spins or orbitals brings, so the crystal may be unstable against one.", "The values with spin–orbit coupling rest on a further run, with no atom moved. All the others leave it out. In our tests on six compounds, our DFT code and VASP differed by 0.01 eV per atom on average in the coupling's effect on the formation energy.", "The hull is built from a list of measured and predicted phases of these elements, in the same method. Most of those were relaxed by a learned potential and then loosely by DFT, which in a few left the potential's cell as it was.", "In our tests the cohesive energies of 22 transition metals missed by 0.4 eV per atom on average, and a compound carries its elements' errors in proportion.", "A label such as Au1 counts that element's sites, in the structure's order.", "The formation energy is relative to bcc Rb, fcc Au and grey As."], "caution": "Some of these results are doubtful; see the notes after them.", "values": {"formation_energy_eV_per_atom": -0.336, "energy_above_hull_meV_per_atom": 36, "cohesive_energy_eV_per_atom": 3.22, "band_gap_eV": 0.94, "gap_is_direct": false, "least_direct_gap_eV": 1.2, "density_g_per_cm3": 7.8, "volume_Å3_per_atom": 29.5, "magnetic_order": "none", "formation_energy_with_spin_orbit_eV_per_atom": -0.317, "band_gap_with_spin_orbit_eV": 0.94, "least_direct_gap_with_spin_orbit_eV": 1.22, "dimensions_of_bonding": 3, "is_polar": false, "nearest_neighbours_Å": {"Au–As": 2.44, "Rb–Au": 3.48}, "neighbours": {"Rb": "9 Au at 3.48 to 4.10 Å and 1 As at 3.50 Å [6 more As at 4.24 to 4.27 Å]", "Au1": "2 As at 2.45 Å (180° apart) and 4 Rb at 3.48 Å", "Au2": "2 As at 2.44 Å (152° apart), 5 Rb (2 at 3.58, 2 at 3.75 and 1 at 4.10 Å) and 4 Au at 3.73 Å", "As": "4 Au (2 at 2.44 and 2 at 2.45 Å) and 1 Rb at 3.50 Å"}, "shortest_distances_of_other_pairs_Å": {"Au–Au": 3.56}, "lowest_mixture_of_other_formulas": [{"formula": "Rb2Au3As2", "space_group": "C2/m", "share_of_atoms": 0.875, "formation_energy_eV_per_atom": -0.425, "structure_is_from": "Alexandria"}, {"formula": "Au", "share_of_atoms": 0.125}], "energy_above_that_mixture_meV_per_atom": 36}, "structure": {"cell": {"a": 4.733, "b": 14.019, "c": 7.113}, "sites": [["Rb", "4c", 0, 0.3696, 0.25], ["Au", "4a", 0, 0, 0], ["Au", "4c", 0, 0.6624, 0.25], ["As", "4c", 0, 0.1203, 0.25]], "relaxed_in": "r²SCAN+rVV10", "before_relaxation": {"source": "a guess, made by putting other elements into another crystal's structure, and relaxing or resizing it with learned potentials", "space_group": "Cmcm", "cell": {"a": 4.728, "b": 14.282, "c": 7.417}, "sites": [["Rb", "4c", 0, 0.363, 0.25], ["Au", "4a", 0, 0, 0], ["Au", "4c", 0, 0.651, 0.25], ["As", "4c", 0, 0.1124, 0.25]]}}, "notes_on_the_results": {"notes": ["Another structure of this formula, one from Alexandria in space group Pnma, lies 8 meV per atom above the crystal.", "No moments survive from a start with parallel spins.", "The band gap is indirect, from a point near k = (0.53, 0, 0.48) to Γ. The least direct gap lies at a point near k = (0, 0.16, 0). Here k is in the reciprocal axes of the conventional cell.", "At its size, the gap in r²SCAN+rVV10 is typically 20 to 40% too narrow, by our tests, and can be under half the real one."], "on_the_method": {"known_error": "On compounds with a large volume per atom in our tests, it missed measured formation enthalpies by 0.06 eV per atom and volumes by 1.7% on average. Its competing phases and elements may have used any of our builds. Put on one zero, their energies agreed within 0.13 meV per atom in nine of ten, but about one magnetic run in fifty ended in another state."}}, "run_times": {"relaxation_and_ground_state": ["The learned potential PET-MAD, first guess at the structure, which DFT may not use (8 atoms): 19 s on 4 vCPUs (AMD EPYC).", "Our DFT code, r²SCAN+rVV10 single point, 3 runs (8 atoms): from 5 s (24 k-points) to 17 s (160 k-points) on 4 vCPUs (Intel Xeon), summing to 35 s.", "Our DFT code, r²SCAN+rVV10 relaxation (8 atoms, 45 k-points, 7 steps): 23 s on 4 vCPUs (Intel Xeon).", "Our DFT code, r²SCAN+rVV10 single point with band energies, 3 runs (8 atoms, 48 k-points): from 17 s (bands at 35 k-points) to 26 s (bands at 71 k-points) on 4 vCPUs (Intel Xeon), summing to 65 s.", "Our DFT code, r²SCAN+rVV10+SOC single point with band energies (8 atoms, 24 k-points, bands at 12 k-points): 6 s on 16 vCPUs (Intel Xeon).", "Together these used 11 vCPU-minutes."]}}